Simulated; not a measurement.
{"property": "core-level binding energies and their shifts (XPS)", "surface": "hydroxylated α-Al₂O₃(0001), with 15.3 bridging OH per nm²", "species": "What this step leaves on the surface.", "step": "First ligand exchange, on hydroxylated α-Al₂O₃(0001), with 15.3 bridging OH per nm²: SiCl₄ binds at O–H and loses Cl as HCl", "equation": "O–H* + SiCl₄ → O–SiCl₃* + HCl", "notation": "A star marks what is bound to the surface.", "molecules": ["SiCl₄, silicon tetrachloride", "HCl, hydrogen chloride"], "structure_from": "r²SCAN+rVV10 in our DFT code relaxed it, after a search with a learned potential. In that functional the step's energy is -0.50 eV, where a negative one is downhill. That doesn't show that the step occurs, and the product may have lower forms.", "series": ["Core levels after a step on several surfaces: SiCl₄ binds at X–H and loses Cl as HCl, changing the surface", "Core levels after a step on hydroxylated α-Al₂O₃(0001), with 15.3 bridging OH per nm²: MCl₄ binds at O–H and loses Cl as HCl, changing the central atom M", "Core levels after a step on hydroxylated α-Al₂O₃(0001), with 15.3 bridging OH per nm²: SiL₄ binds at O–H and loses L as HL, changing the ligand L", "Core levels after a step on hydroxylated α-Al₂O₃(0001), with 15.3 bridging OH per nm²: a precursor of Si binds at O–H and loses Cl as HCl, changing the rest of the precursor", "Core levels after a step on hydroxylated α-Al₂O₃(0001), with 15.3 bridging OH per nm²: SiCl₄ loses one Cl after another, the first as it arrives from the gas, changing the number of ligands already lost"], "slab": "The slab was cut from the bulk crystal, with 4 Al–O₃–Al layers, of which the lowest is held. Each outer Al was replaced by three H. Its back is bare and relaxed. Here its cell has 49 Al, 84 O, 20 H, Si and 3 Cl in all, on 1.37 nm², which makes 0.73 of the added species per nm².", "definition": "A binding energy is the energy that takes one electron out of that atom's core shell, with the other electrons relaxed and the nuclei held, as in the main line of an X-ray photoelectron spectrum (XPS). It counts from the clean face's vacuum level, with the substrate's own lines held where they are on the clean face, as spectra are aligned in practice. A measured spectrum counts from the sample's Fermi level, and so lies several eV lower, so it's the distances between the lines here, the substrate's included, that compare with one. A shift is this line less the other, so that a positive one is a higher binding energy. Its initial-state part is the change in the depth of the shell's Kohn–Sham level without a hole, and its final-state part is the rest, which is negative where the hole is better screened. Satellites, multiplets and vibrations are left out.", "method": "Plane-wave PAW DFT in VASP 6.6.1, in r²SCAN, HSE06 and PBEsol, all on that one structure, with a cutoff of 450 eV, real-space projectors, Gaussian smearing of 0.05 eV, the Γ point, and the Coulomb kernel cut off across the vacuum. The PAW files are Al_GW, O, H, Si_GW and Cl_GW. Each energy is the difference of two self-consistent total energies, with and without the hole (ΔSCF). The hole is spherical and has no spin, and the rest of the core is frozen. The runs have no spin. The electron leaves the slab. Our own classical correction turns the thin slab, with a hole in every cell, into a thick solid with one hole. It treats the hole as a charge in a layered dielectric (after Komsa and Pasquarello, Phys. Rev. Lett. 110, 095505, 2013), whose permittivity is the slab's own answer to a field in r²SCAN. With a hole the bands' fillings are held, with few or no empty bands, so VASP's warnings of too few bands and of their order are expected. The energy is minimised until a step gains under 3 meV, or for at most 16 steps (twice, if those still gain over 30), in PBEsol from the ground state's orbitals, and then in each other functional from the last one's. That aims at the state which grows out of the ground state, though where the hole pulls an empty level down, electrons can drift into it. Charges are Bader's, from critic2, and count the hole's own. They're only a rough guide to a shift, since a hole makes its atom's basin swell, and the border between two atoms of one element moves easily. So a species' gain of Bader electrons overstates what the hole draws from the slab, most of all where its atom is bonded to the surface. A bond here is a distance within about 0.4 Å of the sum of two covalent radii. For H that is 0.3 Å, so a line's fragment may be named without an H that bridges to the surface.", "scale": "The calculation gives only differences, so each functional is made to match one measured line of each element, which no shift depends on: Si 2p3/2 at 107.1 eV in SiH4 gas (our estimate from the 107.3 eV that Ozaki et al., 2016 give for Si 2p, which we take for the doublet's centre); Cl 2p3/2 at 207.39 eV in HCl gas (as given by Beach, 1985); O 1s at 539.9 eV in H2O gas (as given by Ozaki et al., 2016); Al 2p3/2 at 72.7 eV from the Fermi level in aluminium (as given by Preobrajenski et al., 2021), with HSE06 made to match r²SCAN on AlCl3 gas instead. ", "known_errors": "Our lab check was on OH, water and small molecules on oxides, half of them on TiO₂. r²SCAN missed 14 measured shifts between two lines of one element in one sample by 0.30 eV on average, or 11% of their mean size (HSE06 by 0.31 eV and PBEsol by 0.29 eV), and by 1.1 at most, and had the right sign in 14 of the 14 of 0.2 eV or more. It missed 4 distances between lines of unlike elements by 0.34 eV on average, or 0.16% (HSE06 by 0.26 eV and PBEsol by 0.53 eV), and by 0.5 at most. That met our own marks. It had no case like this one, with such a species on this sort of substrate, so these values' errors may be larger. The scale of Al is set in a metallic crystal, and carries over to other materials less well. On such scales r²SCAN's binding energies of gases were off from measurements by -0.1 to +0.1 eV for Sn, -1.2 to -0.3 eV for Ti, -1.1 to -0.3 eV for Cr, +0.3 to +0.4 eV for Fe and +0.2 to +0.9 eV for Co (at most 0.3%), and no other element was tested. A distance between such a line and another element's has that error too, and shifts between like compounds should be surer. On the molecules by which we chose the PAW files, r²SCAN's shifts differed on average from those of all-electron PySCF, whose whole core relaxes, by 0.18 eV for Si (7%; 6 molecules; 0.11 eV in the final-state part alone), 0.09 eV for Cl (3%; 7 molecules; 0.03 eV in the final-state part alone), 0.03 eV for O (2%; 8 molecules; 0.05 eV in the final-state part alone) and 0.15 eV for Al (6%; 6 molecules; 0.09 eV in the final-state part alone). In tests on a few insulators and semiconductors, a line moved by 0.03 eV on average and 0.16 at most with the holes twice as far apart, at the same coverage (21 holes, in PBEsol); by 0.03 eV on average and 0.10 at most with a thicker slab (9 holes, in PBEsol); by 0.01 eV on average and 0.08 at most with a finer k-mesh (15 holes, in PBEsol); by 0.03 eV on average and 0.13 at most with a cutoff of 600 eV and exact projectors (9 holes, in r²SCAN). Between our thin slabs of one compound, the distance of the substrate's own lines from each other varies by up to about 0.4 eV (0.7 in SrTiO₃). No shift of a surface species from a free molecule was checked against measurements, and such a one also has the error of the face's vacuum level. The lines are for this coverage, and include the field of the species in the other cells. In three PBEsol tests outside metals, a quarter of the coverage moved a line by 0.14 to 0.37 eV, or 14 to 27% of the species' change to the vacuum level. A line also depends on its structure: bonds 0.02 Å shorter moved one molecule's Hf 4f by 0.22 eV.", "substrate": {"about": "Its own lines are of a hole on one atom near the clean slab's middle, which is only 4 Å under its outermost atoms, moved by their initial-state shifts to the mean of that element's atoms there.", "binding_energy_eV": {"Al 2p3/2": {"r²SCAN": 77.52, "HSE06": 77.42, "PBEsol": 77.28}, "O 1s": {"r²SCAN": 534.24, "HSE06": 534.16, "PBEsol": 534.34}}, "standard_deviation_of_those_atoms'_levels_in_r²SCAN_eV": {"Al": 0.13, "O": 0.04}, "electronic_permittivity_in_the_slab's_middle_in_r²SCAN": 3.1, "change_of_the_vacuum_level_from_the_clean_face's_in_r²SCAN_eV": 0.67}, "lines": [{"line": "Si 2p3/2", "atom": "Si1", "which_is": "Si in Cl3Si, bonded to 3 Cl, and to O of the surface", "atoms_like_it_with_itself": 1, "bond_lengths_ang": {"Cl": [2.06, 2.06, 2.06], "surface O": [1.58]}, "height_over_the_clean_face's_outermost_heavy_atom_ang": 1.9, "binding_energy_eV": {"r²SCAN": 107.77, "HSE06": 107.83, "PBEsol": 107.55}, "shifts": [{"from": "free SiCl4's Si bonded to 4 Cl", "eV": {"r²SCAN": -2.43, "HSE06": -2.45, "PBEsol": -2.43}, "initial-state_part_in_r²SCAN_eV": -1.64, "final-state_part_in_r²SCAN_eV": -0.79}], "in_r²SCAN": {"bader_charge_without_and_with_the_hole_e": [2.99, 2.61], "species'_gain_of_bader_electrons_with_the_hole": 0.31, "correction_for_the_hole's_images_already_included_eV": 2.49}}, {"line": "Cl 2p3/2", "atom": "Cl2", "which_is": "Cl in Cl3Si, bonded to Si", "atoms_like_it_with_itself": 3, "bond_lengths_ang": {"Si": [2.06]}, "hydrogen_bonds": ["accepted from O, 2.30 Å from the H"], "height_over_the_clean_face's_outermost_heavy_atom_ang": 2.8, "binding_energy_eV": {"r²SCAN": 204.63, "HSE06": 204.62, "PBEsol": 204.6}, "shifts": [{"from": "free SiCl4's Cl bonded to Si", "eV": {"r²SCAN": -2.08, "HSE06": -2.1, "PBEsol": -2.09}, "initial-state_part_in_r²SCAN_eV": -1.17, "final-state_part_in_r²SCAN_eV": -0.91}], "in_r²SCAN": {"bader_charge_without_and_with_the_hole_e": [-0.75, 0.02], "species'_gain_of_bader_electrons_with_the_hole": 0.14, "correction_for_the_hole's_images_already_included_eV": 2.55}}, {"line": "O 1s", "atom": "O3", "which_is": "surface O bonded to Al, and to Si of the species", "atoms_like_it_with_itself": 1, "bond_lengths_ang": {"Al": [1.89], "species Si": [1.58]}, "hydrogen_bonds": ["accepted from O, 2.30 Å from the H"], "height_over_the_clean_face's_outermost_heavy_atom_ang": 0.3, "binding_energy_eV": {"r²SCAN": 535.53, "HSE06": 535.44, "PBEsol": 535.58}, "shifts": [{"from": "the substrate's own line", "eV": {"r²SCAN": 1.29, "HSE06": 1.28, "PBEsol": 1.24}, "initial-state_part_in_r²SCAN_eV": 1.13, "final-state_part_in_r²SCAN_eV": 0.16}], "in_r²SCAN": {"bader_charge_without_and_with_the_hole_e": [-1.6, -0.92], "correction_for_the_hole's_images_already_included_eV": 2.34}}], "agreement_of_the_functionals": {"shifts_whose_sign_they_agree_on": 3, "shifts_whose_sign_they_disagree_on": 0, "their_mean_span": "0.03 eV, or 1% of the shifts' mean size"}, "clean_face's_top_atoms'_binding_energies_in_r²SCAN_eV": ["O bonded to H and 2 Al, 0.0 Å deep: 535.89", "O bonded to 4 Al, 2.2 Å deep: 534.48"], "structure": {"about": "In Å, with z along the outward normal. The atoms with lines are numbered, and the rest of the species and the slab's nearest atoms follow.", "cell_ang": [[12.576, 0.0, 0.0], [-6.288, 10.891, 0.0], [0.0, 0.0, 20.0]], "atoms": ["Si1 0.00 0.00 0.00", "Cl2 1.69 0.76 0.90", "O3 0.00 -0.03 -1.58", "Cl -1.52 1.10 0.87", "Cl -0.22 -1.84 0.90", "Al 1.04 0.99 -2.78", "H -0.76 -2.51 -1.10", "H -1.80 2.29 -1.08", "H 2.80 0.62 -1.10", "H -2.27 0.08 -1.92", "Al 0.16 -1.70 -3.20", "O 1.52 -2.16 -1.96", "O 0.63 2.53 -1.91", "O 2.61 0.50 -2.03", "H 2.26 -1.53 -1.93", "O -1.00 -2.56 -2.02", "O 1.29 -0.48 -4.03", "O -0.34 1.42 -4.04", "O -1.93 2.07 -2.00", "O -2.97 -0.59 -1.92", "O -1.41 -1.17 -4.06", "H -4.22 1.14 -1.10", "H 1.39 3.14 -1.89", "H 3.81 2.68 -1.09", "Al -2.56 -2.11 -2.81", "Al -0.75 3.04 -3.15"]}, "run_times": ["the ground state of a slab in VASP, in PBEsol and then r²SCAN and then HSE06, with its answer to a field (157 atoms): 1,380 s on 16 vCPUs (AMD EPYC).", "a core hole of a slab in VASP, in PBEsol and then r²SCAN and then HSE06, 3 runs (157 atoms): 723 to 1,035 s each on 16 vCPUs (AMD EPYC, Intel Xeon)."]}